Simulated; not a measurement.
{"formula": "Nd4B4O11F2", "space_group": "C2/c", "property": "refractive index and optical absorption", "method": {"name": "r²SCAN by independent particles, moved to HSE06's gap, without excitons, local fields, phonons or spin–orbit coupling", "program": "our DFT code", "known_error": "We have no test with 4f electrons held in the core, and in our tests on 54 other crystals with direct gaps over 1.2 eV, it missed the refractive index measured below the gap by 3% on average."}, "notes": ["The 4f electrons of Nd are held in the core, so every transition from or to them is missing, and the real crystal can absorb light below these onsets.", "The onsets share the error of HSE06's gap. In our tests on 19 crystals other than halides to which it gave over 6 eV, HSE06 missed the measured gap, mostly an edge of absorption, by 0.65 eV on average, and was usually too narrow.", "Coordinates of k are in the reciprocal axes of the conventional cell.", "The remaining notes are on the crystal's structure and ground state.", "Nd is calculated as trivalent, with its 4f electrons held in the core, so their moment and levels are left out. Its PAW file is pslibrary's, regenerated with an added f projector that was set by agreement with VASP.", "The gap in r²SCAN is usually too narrow, but the 4f levels that are left out, above all Pr's and Tb's, can really lie inside a wide gap, and make the real one narrower still."], "structure": {"cell": {"a": 13.885, "b": 4.706, "c": 13.971, "beta": 91.07}, "sites": [["Nd", "8f", 0.0583, 0.0262, 0.3707], ["Nd", "8f", 0.2211, 0.0228, 0.1283], ["B", "8f", 0.0925, 0.4818, 0.215], ["B", "8f", 0.0944, 0.4503, 0.5271], ["O", "4e", 0, 0.358, 0.25], ["O", "8f", 0.0804, 0.164, 0.5371], ["O", "8f", 0.0876, 0.376, 0.1073], ["O", "8f", 0.0997, 0.2206, 0.7253], ["O", "8f", 0.1125, 0.444, 0.9383], ["O", "8f", 0.171, 0.3192, 0.2574], ["F", "8f", 0.23, 0.0217, 0.4244]], "relaxed_in": "r²SCAN", "starting_structure": "a calculated one from the Materials Project"}, "values": {"refractive_index_at_long_wavelengths": 1.84, "electronic_permittivity": 3.38, "refractive_index_at_589_nm": 1.86, "refractive_index_at_589_nm_by_polarisation": {"nearly perpendicular to the bc plane": 1.84, "along b": 1.85, "at 6° from c": 1.88}, "birefringence_at_long_wavelengths": 0.035, "birefringence_at_589_nm": 0.036, "abbe_number": 61, "onset_of_direct_absorption_at_1_per_μm_eV": 6.97, "onset_above_band_gap_eV": 0.12, "onset_of_direct_absorption_at_10_per_μm_eV": 7.5, "direct_absorption_at_589_nm_per_μm": 0, "efficiency_of_an_ideal_solar_cell_0.5_μm_thick_by_direct_absorption_percent": 0.0}, "ground_state": {"method": "r²SCAN", "program": "our DFT code", "energy_above_hull_meV_per_atom": 0, "magnetic_order_without_4f_moments": "none"}, "notes_on_the_results": {"notes": ["Every transition is moved up by 1.13 eV, which makes the least direct gap 6.97 eV, as in HSE06. The band gap in HSE06 is 6.84 eV, and without phonons nothing is absorbed between the two.", "The transition across r²SCAN's least direct gap, at a point near k = (0.55, 0, −0.44), is weak: its Kane energy 2|p|²/m is 0.26 eV, as a mean over polarisations. That is summed over the 2 transitions within about 0.03 eV of the lowest. The first transition at that point whose mean Kane energy is 1 eV or more lies 1.43 eV higher.", "Some polarisation reaches 1 per μm at 6.97 eV, and at 7.15 eV all of them do, a spread of 0.19 eV. The first polarisation lies nearly perpendicular to the bc plane and the last at 13° from c, 81° apart.", "Up to 14 eV, the mean ε₂, smoothed by 0.1 eV, has a peak of 5.2 at 10.5 eV."]}, "run_times": {"this_property": ["Our DFT code, HSE06 single point with band energies (42 atoms, 15 k-points, bands at 10 k-points): 11 min on 16 vCPUs (AMD EPYC).", "Our DFT code, r²SCAN single point with independent-particle optics (42 atoms, 40 k-points, 20-point k-mesh for the optics, 290 bands, k·p interpolation between the k-points): 53 s on 16 vCPUs (AMD EPYC).", "Our DFT code, r²SCAN single point with independent-particle optics (42 atoms, 40 k-points, 1 k-point for the optics, 117 empty bands): 28 s on 16 vCPUs (AMD EPYC).", "Together these used 3.2 vCPU-hours."]}}